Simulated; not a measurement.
{"formula": "HfTi2Sn", "space_group": "P4/mmm", "property": "magnetic ground state among collinear orders", "method": {"name": "r²SCAN", "program": "dft", "known_error": "On metals with no moment on V to Ni or in an f shell in our tests, it told rightly whether a magnet has a net moment or is an antiferromagnet in 4 of 7, gave moments to 7 of 18 that have no magnetic order, and made weak magnets' moments several times too large. Its competing phases and elements may have used any of our builds. Put on one zero, their energies agreed within 0.13 meV per atom in nine of ten, but about one magnetic run in fifty ended in another state."}, "notes": ["The moments are spins alone, and a site's is that within a sphere whose radius is about 0.4 of its atom's shortest bond.", "The values with spin–orbit coupling rest on a further run, with no atom moved and the spins started along c. All the others leave it out.", "r²SCAN can give a metal moments that are too large, or that the real one lacks, and can choose the wrong order."], "caution": "Some of these results are doubtful; see the notes after them.", "structure": {"cell": {"a": 4.427, "c": 3.928}, "sites": [["Hf", "1a", 0, 0, 0], ["Ti", "2e", 0, 0.5, 0.5], ["Sn", "1c", 0.5, 0.5, 0]], "relaxed_in": "r²SCAN", "starting_structure": "a calculated one from the Alexandria database"}, "values": {"magnetic_order": "antiferromagnetic", "kind_of_order_is_decided_in_this_method": true, "net_moment_μB_per_formula_unit": 0.0, "site_moments_μB": {"Ti": [0.83, -0.83]}, "with_spin_orbit": {"sizes_of_spin_moments_μB": {"Ti": 0.83}}, "without_it_on_the_same_k_points": {"sizes_of_spin_moments_μB": {"Ti": 0.83}}, "list_of_orders": [{"order": "the ground state's order (spins opposed in all of the Ti–Ti pairs at 3.13 Å and all at 3.93 Å)", "energy_meV_per_magnetic_atom": -62}, {"order": "spins opposed in half of the Ti–Ti pairs at 3.13 Å and none at 3.93 Å", "energy_meV_per_magnetic_atom": -50}, {"order": "spins opposed in half of the Ti–Ti pairs at 3.13 Å and all at 3.93 Å", "energy_meV_per_magnetic_atom": -5.1}, {"order": "spins opposed in all of the Ti–Ti pairs at 3.13 Å and none at 3.93 Å (0.7 μB on Ti)", "energy_meV_per_magnetic_atom": -5.1}, {"order": "parallel spins (0.3 μB on Hf and 0.5 μB on Ti)", "energy_meV_per_magnetic_atom": 0}]}, "ground_state": {"method": "r²SCAN", "program": "dft", "energy_above_hull_meV_per_atom": 41}, "notes_on_the_results": {"notes": ["By their coarse meshes of k-points, the list's energies can be several meV off.", "Another structure of this formula, one from Alexandria in space group Cmcm, lies 30 meV per atom below the crystal.", "Spins are opposed in all of the Ti–Ti pairs at 3.13 Å and in all at 3.93 Å.", "This is the lowest state found from 16 collinear starts. The list's distances and energies, per Ti, are from rougher runs with fewer k-points, on one structure close to the final one. With the two compared states relaxed and with the full k-points, this state lies 54 meV per Ti below the state without moments."]}}